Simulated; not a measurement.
{"formula": "Ca5Sn2", "space_group": "Cccm", "property": "orbital make-up of the electronic states", "method": {"name": "r²SCAN, with Löwdin's projections of the states", "program": "our DFT code", "known_error": "In our tests on 61 crystals, our DFT code and VASP agreed within 0.05 eV on a centre and 1 point on a share nine times in ten, but another choice of orbitals often changes a share by 10 to 60% of itself, and typically moves a centre by 0.1 eV, or by 0.3 for an early metal's d and 0.7 for a metal's p."}, "notes": ["Our DFT code projects the states on free atoms' orbitals, made orthogonal by Löwdin's method, and our own script averages over energy, so counts and shares are approximate.", "A shell's centre is the mean energy of the middle 80% of its filled states, over all its element's atoms, and its marks are the means around their 10% and 90% points. Its count includes its share of the bonds, so a formally empty shell has one too.", "Energies are from the Fermi level, and states are counted down to −17 eV. A shell may have gaps between its marks, so its centre is a mean and needn't be a level. Weight in a distant band can pull a mark far out, and the centre too.", "Densities of states are of both spins, and are converged to about 5%, except beside narrow peaks and in dips. Those at the Fermi level are averaged over about 0.1 eV, so beside a steep edge they take in its tail.", "The rest of the states lies in shells that aren't named, such as most elements' outer s, or in no orbital, as between the atoms. Most metals' empty p shells aren't projected on, so their neighbours' counts and shares take in part of that weight.", "The empty d shell of Ca is projected on for the shares, and not for the counts.", "The d shell of Ca is wide enough to take in part of the neighbours' states, so its weight at the Fermi level can be too high.", "These states are calculated without spin–orbit coupling, which would split Sn 5p."], "caution": "The crystal's structure or ground state is in some doubt; see the notes after the results.", "structure": {"cell": {"a": 7.682, "b": 16.65, "c": 7.121}, "sites": [["Ca", "4a", 0, 0, 0.25], ["Ca", "8h", 0, 0.2344, 0.25], ["Ca", "8l", 0.1541, 0.4126, 0], ["Sn", "8l", 0.2508, 0.6116, 0]], "relaxed_in": "r²SCAN", "starting_structure": "a calculated one from the Alexandria database"}, "values": {"filled_shells": {"Sn 5s": {"electrons_per_atom": 1.7, "centre_eV": -7.09, "lower_mark_eV": -7.5, "upper_mark_eV": -5.2}, "Sn 5p": {"electrons_per_atom": 4.5, "centre_eV": -1.63, "lower_mark_eV": -2.8, "upper_mark_eV": -0.8}}, "states_at_the_fermi_level_per_eV_per_atom": 0.17, "mean_states_per_eV_per_atom_in_ranges_from_the_fermi_level": {"−1.5 to 0 eV": 0.66, "−0.3 to 0 eV": 0.67, "0 to 0.3 eV": 0.11, "0 to 1.5 eV": 0.67}, "shares_at_the_fermi_level_percent": {"Ca 3d": 58, "Sn 5p": 14, "the rest": 28}, "states_at_the_fermi_level_per_eV_per_atom_of_its_element": {"Ca 3d": 0.14, "Sn 5s": 0.001, "Sn 5p": 0.088}}, "ground_state": {"method": "r²SCAN", "program": "our DFT code", "energy_above_hull_meV_per_atom": 50, "magnetic_order": "none"}, "notes_on_the_results": {"notes": ["Within 1.5 eV of the Fermi level the density of states, per eV and atom and averaged over about 0.1 eV, is highest (1.30) at the upper end of that range. Within 1.5 eV of the Fermi level it is lowest (0.069) at −0.60 eV.", "The remaining notes are on the crystal's structure and ground state.", "The ground state's bands, in r²SCAN, touch or overlap only slightly, and that functional can close a real gap."]}, "run_times": {"this_property": ["Our DFT code, r²SCAN single point with density of states, 2 runs (14 atoms, 5×5×5 k-mesh, 900-point k-mesh for the density of states): 47 s each on 16 vCPUs (AMD EPYC).", "Of these, the runs added for the analysis of the shells (methods run: r²SCAN) used 13 vCPU-minutes.", "Of these, the runs added for the analysis of the Fermi level (methods run: r²SCAN) used 13 vCPU-minutes.", "A calculation may also rest on runs that weren't added for it."]}}